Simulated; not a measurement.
{"formula": "Cd4SeS3", "space_group": "Pmn2_1", "property": "Seebeck coefficient against doping and temperature", "of": {"carriers": "electrons"}, "method": {"name": "Boltzmann equation at a constant relaxation time, on HSE06's bands with spin–orbit coupling, as our own script fitted them to its levels and r²SCAN's", "program": "The DFT code and BoltzTraP2 26.3.1", "known_error": "In our only tests with gaps over 1 eV in r²SCAN, on three oxides and TiCoSb, whose gaps reach 2.2 eV, it fell short of all 14 measured coefficients, typically by a third. Our checks add no k-points between the lines that a note describes, so a value can occasionally be off by several times what they show, above all where many bands cross near an edge, as in a supercell."}, "notes": ["Each mass is that of one parabolic band with as many electrons and the same conductivity or Seebeck coefficient.", "The values without an axis are for grains of all orientations side by side.", "While one sign of carrier conducts, the coefficient depends on how the relaxation time changes with energy, and not on its length. The second set of values has scattering in proportion to the density of states, which in doped crystals missed measurements by more, nearly always falling short, and sometimes had the wrong sign.", "The highest power factor is sought among the dopings of 10¹⁷ to 10²¹ per cm³ that give the coefficient the carriers' own sign, and leave the Fermi level within 0.5 eV of the gap.", "Doping only moves the Fermi level in the static crystal's bands, which is crude at 10²¹ per cm³. Phonon drag and polarons are left out, and whether the crystal can be so doped or so heated isn't calculated.", "The remaining notes are on the crystal's structure and ground state.", "The gap in r²SCAN+rVV10 is typically 20 to 30% too narrow, by our tests."], "values": {"net_doping_per_cm3": [1e+18, 1e+19, 1e+20, 1e+21], "seebeck_coefficient_microvolt_per_K": {"300 K": [-259, -98, -26, null], "600 K": [-350, -167, -51, null], "900 K": [-405, -216, -76, null]}, "seebeck_coefficient_with_scattering_by_density_of_states_microvolt_per_K": {"300 K": [null, null, -9, null], "600 K": [-297, -120, -20, null], "900 K": [-348, -162, -33, null]}, "seebeck_coefficient_by_axis_microvolt_per_K": {"a": {"300 K": [null, -98, -26, null], "600 K": [-349, -167, -51, null], "900 K": [-405, -215, -75, null]}, "b": {"300 K": [-260, -97, -26, null], "600 K": [-350, -167, -51, null], "900 K": [-405, -215, -76, null]}, "c": {"300 K": [-259, -98, -26, null], "600 K": [-350, -167, -51, null], "900 K": [-405, -216, -76, null]}}, "conductivity_over_relaxation_time_1e18_per_ohm_m_s": {"300 K": [0.17, 1.6, 12, null], "600 K": [0.16, 1.5, 12, null], "900 K": [0.15, 1.5, 12, null]}, "conductivity_over_relaxation_time_by_axis_1e18_per_ohm_m_s": {"a": {"300 K": [null, 1.6, 12, null], "600 K": [0.15, 1.5, 12, null], "900 K": [0.15, 1.4, 12, null]}, "b": {"300 K": [0.17, 1.6, 12, null], "600 K": [0.16, 1.5, 12, null], "900 K": [0.15, 1.4, 12, null]}, "c": {"300 K": [0.18, 1.7, 13, null], "600 K": [0.17, 1.6, 13, null], "900 K": [0.16, 1.6, 13, null]}}, "fermi_level_above_the_conduction_band_bottom_eV": {"300 K": [-0.01, 0.1, 0.41, null], "600 K": [-0.08, 0.07, 0.41, null], "900 K": [-0.17, 0.03, 0.39, null]}, "conductivity_mass_in_electron_masses": {"300 K": [0.17, 0.18, 0.23, null], "600 K": [0.18, 0.18, 0.23, null], "900 K": [0.19, 0.19, 0.23, null]}, "seebeck_mass_in_electron_masses": {"300 K": [0.16, 0.16, 0.18, null], "600 K": [0.16, 0.17, 0.19, null], "900 K": [0.17, 0.17, 0.19, null]}, "highest_power_factor_over_relaxation_time_1e10_W_per_m_K2_s": {"300 K": 1.6, "600 K": 4.4, "900 K": 7.9}, "doping_at_that_power_factor_per_cm3": {"300 K": 6e+18, "600 K": 2e+19, "900 K": 3e+19}, "seebeck_coefficient_at_that_power_factor_microvolt_per_K": {"300 K": -131, "600 K": -136, "900 K": -135}, "gap_of_these_bands_eV": 2.0}, "structure": {"cell": {"a": 8.371, "b": 7.25, "c": 6.812}, "sites": [["Cd", "2a", 0, 0.163, 0], ["Cd", "2a", 0, 0.8217, 0.4838], ["Cd", "4b", 0.2439, 0.6624, 0.9828], ["Se", "2a", 0, 0.1649, 0.6116], ["S", "2a", 0, 0.8295, 0.1113], ["S", "4b", 0.2491, 0.3342, 0.1104]], "relaxed_in": "r²SCAN+rVV10", "starting_structure": "a calculated one from the Alexandria database"}, "ground_state": {"method": "r²SCAN+rVV10", "program": "dft", "energy_above_hull_meV_per_atom": 2, "magnetic_order": "none"}, "notes_on_the_results": {"notes": ["The bands are r²SCAN's, corrected by a fit to HSE06's own levels at 36 k-points. Near the edges the fit misses a point that is left out of it by about 4 meV, on average.", "The bands have a gap of 2.00 eV, against a gap of 1.48 eV in r²SCAN with spin–orbit coupling.", "Within 0.3 eV of their bottom, the conduction bands have minima at Γ (one valley).", "The sums count the calculated bands' states within 1.2 eV of the band edges, with BoltzTraP2's limit on the Fermi function's argument (fd._FD_XMAX) set to 60. For the second set, our script finds the mean squared velocity at each energy in bins of 0.005 meV, on up to eight randomly shifted k-meshes.", "BoltzTraP2 interpolated the bands from 357 k-points that symmetry leaves distinct, and misses further points near the edges by about 1 meV. The crystal's lattice planes lie up to 8.4 Å apart, so each k-point near a band edge was put on a line of 12 across the zone, at right angles to those planes. As a check, the sums were repeated with lines of half as many, and with a Fourier series that is smoother from one line to the next, each time with other random shifts. That changes the given tables of Seebeck coefficients and conductivities by 5% or less, with a coefficient's size taken as at least 86 μV/K and at most 500. Any that it changes by over 5%, or doesn't give, is null, as is an axis's coefficient wherever its conductivity is. So is any mass or power factor that rests on one, or itself changes by over 10%, or whose best doping isn't settled.", "A Seebeck coefficient is also null where the Fermi level would lie over 0.5 eV beyond the gap, which wasn't calculated."]}, "run_times": {"this_property": ["r²SCAN single point, 2 runs (16 atoms): 15 s (24 k-points) and 40 s (96 k-points) on 4 vCPUs (AMD EPYC).", "r²SCAN single point with band energies (16 atoms, 24 k-points, bands at 72 k-points): 18 s on 16 vCPUs (AMD EPYC).", "r²SCAN single point with band energies (16 atoms, 24 k-points, bands at 5 k-points): 21 s on 4 vCPUs (AMD EPYC).", "r²SCAN+SOC single point with band energies, 5 runs (16 atoms, 24 k-points): from 15 s (bands at 6 k-points) to 56 s (bands at 55 k-points) on 16 vCPUs, summing to 3.0 min.", "Gaussian-process model of a hybrid's correction to the bands, 3 runs: 2 to 3 s each on 4 vCPUs (AMD EPYC), summing to 7 s.", "HSE06+SOC single point with band energies, 5 runs (16 atoms, 12 k-points, bands at 6 k-points, light settings): 99 s to 3.5 min each on 32 vCPUs, summing to 11 min.", "r²SCAN+SOC single point with band energies, 4 runs (16 atoms, 24 k-points, bands at 66 k-points): 93 s to 4.9 min each on 16 vCPUs (Intel Xeon), summing to 13 min.", "BoltzTraP2, band interpolation and Boltzmann transport, 3 runs (16 atoms, 18 bands): from 19 s to 22 s (both of those: 357 irreducible k-points) on 4 vCPUs (AMD EPYC), summing to 62 s.", "BoltzTraP2, band interpolation and search for valleys (16 atoms, 18 bands, 99 irreducible k-points): 6 s on 4 vCPUs (AMD EPYC).", "Together these used 10 vCPU-hours."]}}